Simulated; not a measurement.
{"formula": "CoRh3", "space_group": "Pm-3m", "property": "magnetocrystalline anisotropy and orbital moments", "method": {"name": "r²SCAN with spin–orbit coupling, by second variation with a local stand-in for r²SCAN's exchange–correlation kernel in the spins' response", "program": "dft", "known_error": "We haven't tested its orbital moments against measurements."}, "notes": ["Orbital moments are means over a site's atoms, within atomic spheres, in second variation, and positive where parallel to the atom's spin.", "The finest k-mesh has 686 points, with 43 empty bands and a smearing of 0.1 eV.", "The remaining notes are on the crystal's structure and ground state.", "r²SCAN puts the magnetic metals Cr, Fe and Co too low in energy beside many of their compounds, so one that has been made can seem unstable, most of all where that element is among its competing phases.", "r²SCAN can give a metal moments that are too large, or that the real one lacks, and can choose the wrong order."], "caution": "The crystal's structure or ground state is in some doubt; see the notes after the results.", "structure": {"cell": {"a": 3.759}, "sites": [["Co", "1a", 0, 0, 0], ["Rh", "3c", 0, 0.5, 0.5]], "relaxed_in": "r²SCAN", "starting_structure": "a calculated one from the Open Quantum Materials Database"}, "values": {"anisotropy_constant_MJ_per_m3": null, "spin_magnetisation_T": 0.87, "orbital_moments_μB": {"spins along a": {"Co": 0.087, "Rh": 0.036}}}, "ground_state": {"method": "r²SCAN", "program": "dft", "energy_above_hull_meV_per_atom": 35, "magnetic_order": "ferromagnetic"}, "notes_on_the_results": {"notes": ["Spin–orbit coupling is added to the collinear state by second variation. In r²SCAN the spin moments within atomic spheres are Co 2.33, Rh 0.60 μB.", "The crystal and its order are cubic, so to second order in the coupling no direction is favoured. The fourth-order constant that is left isn't calculated. In a metal it is usually some hundredths of a MJ/m³, but can be much more where an atom has a large orbital moment.", "The remaining notes are on the crystal's structure and ground state.", "Another structure of this formula, one built by analogy with a form of FeRh₃, in space group P6_3/mmc, lies 19 meV per atom below the crystal."]}, "run_times": {"this_property": ["r²SCAN single point with force-theorem magnetic anisotropy (4 atoms, 686 k-points, spin-polarised): 22 s on 4 vCPUs (AMD EPYC)."]}}